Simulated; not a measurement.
{"formula": "La3MgN3", "space_group": "P4/mmm", "property": "magnetic moments under pressure", "method": {"name": "r²SCAN, from cells of slightly less and more volume with the shape and atoms relaxed, at 0 K", "program": "dft", "known_error": "In our tests of r²SCAN on three strongly magnetic metals, the net moment's fall with pressure was within 12% of the measured one in two of them, but three times too small in YFe₂, and in 29 crystals whose d ln m/d ln V was 1 or more, another meta-GGA found no magnetic order in half, and typically differed by a factor of two in the rest."}, "caution": "Some of these results are doubtful; see the notes after them.", "values": {"log_moment_slope_with_log_volume": null, "hydrostatic_bulk_modulus_GPa": null}, "structure": {"cell": {"a": 3.747, "c": 9.614}, "sites": [["La", "1a", 0, 0, 0], ["La", "2h", 0.5, 0.5, 0.2679], ["Mg", "1b", 0, 0, 0.5], ["N", "1c", 0.5, 0.5, 0], ["N", "2g", 0, 0, 0.2699]], "relaxed_in": "r²SCAN", "starting_structure": "a calculated one from the Alexandria database"}, "ground_state": {"method": "r²SCAN", "program": "dft", "energy_above_hull_meV_per_atom": 61, "magnetic_order": "ferromagnetic", "kind_of_order_is_decided_in_this_method": false}, "notes_on_the_results": {"notes": ["Under pressure the cell's shape doesn't follow smoothly, so the numbers that follow may be far off, and don't count as results. With 2% less and more volume (steps of 0.02 in ln V), and the shape and atoms relaxed, in the same magnetic order, the pressure changes by +1.92 and −1.99 GPa, which is a bulk modulus of 97.8 GPa. Each 1% of volume changes a by 0.20% and c by 0.59%. The moments are too weak for a slope, at 0.033 μB per atom. From the squeezed cell to the stretched one, the integral of the spin density's size is 0.065, 0.033 and 0.025 μB per atom.", "Its elastic constants didn't settle whether the structure is mechanically stable, and these results are for it with its symmetry kept.", "The remaining notes are on the crystal's structure and ground state.", "The magnetic order is undecided, since no order with opposed spins was tried. DFT often gives a metal weak moments that the real one lacks, so this one's may not be real."]}, "run_times": {"this_property": ["r²SCAN relaxation in a fixed cell, 7 runs (7 atoms, 845 k-points, spin-polarised): from 13 s (3 steps) to 26 s (4 steps) on 16 vCPUs, summing to 2.2 min."]}}